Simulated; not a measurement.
{"material": "amorphous Si₆₇B₂₈P₅ oxide", "nominal_atomic_percent": {"B": 9.71, "O": 65.34, "P": 1.73, "Si": 23.22}, "how_its_cells_were_made": "The learned potential PET-MAD-S 1.6 cooled 6 melts of about 102 atoms (starting temperature 4300 to 4500 K) at 120 K/ps, with its pressure corrected to DFT's, to 45% of their starting temperature, and then to 300 K in a few ps. VASP, in r²SCAN+rVV10 without spin, then relaxed each glass's atoms and volume at 0 K. Springs kept the hot anions from pairing. So fast a quench leaves more disorder than a real glass has, and the composition may really crystallise or unmix.", "cell": "Number 4 of 6. One cell's values scatter about the glass's.", "atoms_in_the_cell": {"B": 9, "O": 64, "P": 1, "Si": 24}, "structure": {"method": "A learned potential's quench, last relaxed in r²SCAN+rVV10 by our DFT code.", "cubic_cell_side_angstrom": 11.177, "positions_angstrom": {"B": [[11.13, 10.18, 2.91], [10.65, 11.16, 9.83], [9.04, 4.86, 8.44], [10.41, 0.37, 0.99], [4.83, 10.86, 2.32], [0.81, 0.79, 4.41], [8.66, 10.05, 6.21], [0.89, 2.97, 2.97], [8.04, 7.53, 0.5]], "O": [[4.88, 7.45, 0.33], [0.4, 6.58, 6.11], [2.3, 4.76, 6.34], [7.62, 10.7, 2.51], [8.78, 4.84, 4.19], [7.18, 8.49, 0.88], [4.02, 5.64, 2.16], [2.11, 6.17, 4.14], [10.53, 6.34, 2.88], [0.83, 3.2, 7.97], [9.43, 4.19, 1.73], [6.57, 6.34, 4.17], [11.08, 1.56, 0.97], [9.32, 7.44, 0.89], [0.03, 3.85, 3.62], [7.58, 4.04, 11.06], [6.4, 3.92, 5.05], [4.13, 10.79, 3.49], [7.5, 6.52, 10.8], [0.63, 10.66, 4.0], [0.98, 9.98, 7.14], [1.12, 5.71, 8.47], [1.48, 3.33, 1.77], [1.15, 1.75, 3.49], [5.57, 4.98, 10.05], [0.89, 10.76, 10.06], [6.46, 8.92, 4.05], [4.66, 1.85, 4.91], [7.78, 10.5, 7.16], [4.16, 9.13, 8.0], [9.72, 9.26, 6.52], [0.05, 8.84, 2.53], [9.53, 3.68, 8.82], [3.17, 5.78, 10.71], [8.81, 8.35, 3.26], [5.73, 9.49, 10.13], [7.67, 5.11, 8.78], [5.57, 0.17, 8.31], [9.67, 5.84, 7.77], [4.25, 7.62, 3.91], [3.01, 11.07, 5.83], [11.06, 7.97, 8.36], [2.88, 7.36, 6.43], [5.56, 10.76, 5.74], [2.58, 7.46, 1.74], [5.48, 7.65, 6.22], [8.46, 10.4, 4.9], [0.34, 3.59, 10.53], [4.44, 6.59, 8.41], [2.2, 1.78, 10.74], [7.12, 1.71, 3.92], [10.63, 1.38, 9.33], [2.2, 0.91, 8.13], [0.79, 1.08, 5.75], [6.92, 4.35, 2.44], [10.05, 10.35, 8.83], [6.75, 1.75, 6.54], [3.3, 4.2, 8.69], [7.84, 2.02, 1.46], [10.27, 11.0, 2.25], [5.5, 0.84, 1.97], [4.9, 9.76, 1.52], [3.54, 10.84, 9.96], [9.92, 10.97, 11.07]], "P": [[7.08, 5.19, 10.18]], "Si": [[7.87, 9.59, 3.65], [10.92, 2.91, 9.16], [1.03, 2.55, 0.41], [10.02, 7.78, 2.37], [5.7, 7.63, 4.6], [3.19, 6.73, 3.1], [4.73, 10.2, 9.09], [10.03, 4.82, 3.12], [4.08, 5.41, 9.42], [7.04, 1.02, 2.46], [6.45, 0.2, 6.96], [2.16, 0.49, 9.72], [4.23, 7.71, 7.25], [4.3, 0.25, 4.97], [6.21, 2.32, 5.11], [7.17, 4.87, 3.98], [3.64, 6.57, 0.85], [7.96, 3.62, 1.43], [1.71, 0.19, 6.76], [1.94, 6.23, 5.74], [11.14, 6.54, 7.68], [5.65, 8.86, 0.43], [1.9, 4.39, 7.88], [10.76, 9.44, 7.76]]}}, "density": {"method": "The volume that VASP's r²SCAN+rVV10 gave after the learned potential's quench.", "known_error": "It was 4% from the measured density (root mean square) in 45 oxide glasses and dense films.", "g_per_cm3": 2.17}, "thermal_conductivity": {"method": "Calculated by the harmonic theory of Allen and Feldman, in r²SCAN+rVV10 without spin, by our plane-wave PAW DFT code. That relaxed the cell's atoms again at its volume, to 0.003 eV/Å, and found its force constants by perturbation theory, at 500 eV and Γ. They were interpolated to 4×4×4 wavevectors, with the long-ranged forces of the Born charges. A mode's diffusivity sums its couplings to the others by the heat flux, and we gave that sum's delta function a Gaussian's standard deviation of 1.7 meV, which is four spacings of the lower half of the modes. The modes have Bose–Einstein statistics, and the structure is frozen at every temperature. Anharmonicity, the long free paths of sound waves, any electrons' heat and a film's interfaces are left out.", "known_error": "It usually reads low, and it failed its check on films. For about 55 bulk oxide glasses at room temperature, it gave a median 0.8 of the measured value, and 0.65 to 1.1 for eight in ten. About a quarter of those were measured as diffusivities, which we multiplied by our own heat capacities. For 19 oxide and nitride films the median was 0.8 too, but that range was 0.5 to 1.6, and it predicted the changes between one laboratory's films no better than assuming none. In–Zn and In–Ga–Zn oxides read 0.45 to 0.75, and no oxide of Hf or Zr could be checked. Other temperatures are nearly unchecked, and the cold values can be much lower still, as Si₃N₄'s was at 100 K.", "at_300_k_w_per_m_k": 0.759, "along_x_y_and_z_at_300_k_w_per_m_k": [0.63, 0.736, 0.912], "by_temperature_w_per_m_k": {"100 K": 0.379, "150 K": 0.52, "200 K": 0.623, "250 K": 0.7, "300 K": 0.759, "400 K": 0.844, "500 K": 0.899, "600 K": 0.937}}, "dielectric_response": {"method": "Perturbation theory in r²SCAN+rVV10 by our DFT code, on a shifted 2×2×2 mesh, with the ions' part from the harmonic modes at Γ. One soft mode can dominate that part in a cell.", "known_error": "These weren't themselves checked against measurements. In 356 oxide cells both constants were a median 2% above those of a method in VASP, whose static constant erred by about 25% against measured oxides. That one was 1.6 to 1.8 times too high for five of nine films with much La or Zr, and only 0.4 to 0.6 of the four highest measured constants, those of Nb₂O₅, SrTa₂O₆, LaLuO₃ and a bismuth borate.", "electronic_dielectric_constant": 2.15, "static_dielectric_constant": 3.68, "mean_born_charges_e": {"B": 2.27, "O": -1.56, "P": 3.83, "Si": 3.14}}, "run_times": ["r²SCAN+rVV10 relaxation, perturbation theory with a field and Allen–Feldman sums in our DFT code (98 atoms): 419 s on 16 vCPUs (AMD EPYC)."]}